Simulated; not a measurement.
{"material": "amorphous SiO₂/largely crystalline HfO₂ with an oxide layer of 50% La and 50% Lu", "family": "dipole layers between amorphous silica and largely crystalline hafnia", "design": {"dopant": "La", "codopant": "Lu", "share": 50}, "added_cations_1e14_per_cm2": {"La": 3.63, "Lu": 3.63}, "method": "Learned potentials made this structure. NEP89 quenched the two films, and PET-MAD relaxed them, and then, with every mass set to 25 u, melted the middle of the stack at 5000 K, held it at 3200 K for 4.5 ps, cooled it to 1400 K in 9 ps and then to 100 K, and relaxed it. r²SCAN at 500 eV (PAW, Γ point, dipole correction) then relaxed it for up to 12 steps, towards 0.12 eV/Å. Atoms tagged 0 stayed where the potentials put them, and those tagged 2 moved as one body. The undoped stacks' and crystalline oxides' values were calculated beforehand in the DFT code, with the same PAW files. A threshold shift is the vacuum step of a blank, which is the same stack with a layer of HfO₂, less this stack's.", "check_against_measurements": "This method missed its check: for six elements, differences between mean shifts were 0.32 V off, where 0.25 was allowed and predicting no change gives 0.44. That supports a large change's direction, and not its size. The other quantities are unchecked. No measured shift was compared for Lu.", "limits": "There is no silicon channel, gate metal or fixed charge, and the layer was put at the interface by hand. The potentials have no explicit long-range electrostatics. PET-MAD's energies favour large dipoles more than r²SCAN's do, so it probably exaggerates differences between layers. The slab's free faces can set its gap. The melt's height is fixed by an assumed volume for each oxide, which the added thickness mostly repeats.", "note": "This is one small glass. Its step scatters from glass to glass by 0.6 to 1.2 V, depending on the layer, so only the mean of many is a prediction. A state's shares are as the DFT code divides it among the atoms, and another division would give other shares.", "zero_of_the_shifts": "The blank only adds HfO₂ to HfO₂, which should shift nothing, yet its vacuum step lies 0.26 ± 0.05 V from that of the stack with no layer, for an unknown cause. So the zero of these shifts is unsure by about that much, and those from the blank were mostly more negative than the measured ones.", "threshold_shift_of_all_cells_V": {"mean": -0.413, "standard_error": 0.068, "cells": 128, "mean_from_the_stack_with_no_layer": -0.148}, "r2SCAN": {"vacuum_step_hafnia_less_silica_eV": -0.704, "slab_gap_eV": 4.293, "highest_filled_state_shares": {"O": 0.93, "Si": 0.0, "Hf": 0.04, "Lu": 0.03, "La": 0.01}, "lowest_empty_state_shares": {"O": 0.38, "Si": 0.0, "Hf": 0.33, "Lu": 0.0, "La": 0.29}, "threshold_shift_V": -0.303, "largest_force_left_eV_per_angstrom": 0.478, "dopants": {"La": {"effective_coordination_number": 5.09, "oxygen_bond_angstrom": 2.45, "share_of_its_oxygens_on_Si": 0.36, "share_of_its_oxygens_on_Hf": 0.59}, "Lu": {"effective_coordination_number": 5.89, "oxygen_bond_angstrom": 2.249, "share_of_its_oxygens_on_Si": 0.53, "share_of_its_oxygens_on_Hf": 0.58}}, "Si_O_Si_bridges": 40, "oxygens_on_one_Si": 16, "O_O_bonds": 0}, "structure_from_the_learned_potentials": {"cell_angstrom": [10.5, 10.5, 29.0], "elements": "O Si O Si O O O O O O Si O Si O O O O Si O Si O O O Si O O Si O O O O Si Si Si O O Si O Si O O O O O O O Si Si Si O Si O Si Si O Si O O O O Si O Si Si O O O O O O Si O O Hf O O Hf Hf Hf Hf O Hf O O Hf O Hf Hf Hf Hf O Hf O O O Hf O O Hf Hf O O O O O O O O O O O Hf Hf O O O O O Hf O Hf Hf O Hf Hf O O O Hf O O O O O O O Hf O O O O O O O O Lu O La Lu O O La O O O O O Lu La O Lu O O La", "tags": "01110011101001001010010001100110000011100011000111010000011110111111101121121222211212222111122112211222212212121121222121121112222112111112121111111111111111111111", "positions_angstrom": [[3.092, 1.121, 7.53], [6.608, 6.808, 12.329], [2.667, 5.284, 9.832], [8.669, 9.235, 10.392], [2.183, 6.984, 5.739], [3.866, 6.94, 7.78], [1.821, 2.533, 9.31], [9.675, 0.05, 10.222], [8.108, 1.415, 12.56], [9.058, 6.115, 8.448], [0.683, 10.25, 10.803], [5.565, 9.463, 7.372], [1.804, 0.98, 8.496], [0.301, 7.383, 13.738], [3.583, 2.873, 5.716], [0.832, 9.074, 6.377], [8.538, 9.962, 14.484], [8.568, 6.41, 6.938], [1.764, 10.301, 9.578], [7.041, 9.083, 7.933], [3.903, 4.361, 8.013], [6.175, 10.404, 13.37], [1.005, 6.893, 8.05], [4.42, 4.039, 6.499], [9.868, 6.897, 6.048], [7.32, 7.058, 13.76], [7.736, 10.401, 13.105], [9.535, 0.22, 5.369], [8.294, 2.97, 7.999], [2.891, 0.852, 16.023], [0.828, 8.886, 11.65], [8.001, 0.454, 5.902], [0.483, 0.132, 6.104], [3.167, 1.306, 5.925], [6.786, 10.088, 5.164], [8.024, 4.979, 6.315], [1.311, 8.493, 13.163], [2.745, 3.182, 18.094], [8.381, 10.432, 16.081], [7.524, 7.674, 7.18], [7.779, 2.079, 5.723], [0.487, 0.898, 7.551], [7.295, 9.098, 9.529], [5.544, 7.966, 11.985], [7.997, 10.326, 7.431], [5.934, 3.531, 6.706], [3.774, 6.914, 6.135], [5.452, 4.439, 11.002], [2.631, 3.679, 10.309], [1.02, 0.931, 11.824], [7.532, 3.424, 6.647], [1.482, 2.183, 13.924], [3.947, 5.738, 8.886], [5.308, 9.598, 5.775], [4.627, 8.132, 5.423], [0.841, 7.464, 6.527], [4.285, 0.281, 5.357], [4.188, 3.421, 10.74], [3.492, 3.801, 13.619], [7.838, 6.376, 11.385], [1.883, 0.79, 13.209], [4.343, 5.45, 5.671], [10.327, 6.739, 9.262], [1.959, 3.646, 13.272], [8.256, 9.329, 11.956], [9.726, 8.133, 9.819], [1.715, 3.579, 11.629], [0.022, 5.66, 10.438], [2.146, 8.337, 16.425], [1.712, 0.873, 5.292], [7.678, 2.998, 12.467], [4.953, 6.902, 18.07], [3.636, 3.115, 21.829], [3.958, 7.296, 16.256], [4.735, 8.672, 15.099], [8.836, 8.361, 23.784], [1.444, 10.206, 16.302], [10.133, 3.11, 23.412], [2.222, 8.363, 22.311], [4.885, 3.111, 23.413], [6.356, 10.111, 22.022], [4.563, 9.183, 13.227], [9.176, 5.501, 14.926], [8.885, 6.61, 21.826], [6.242, 8.437, 18.569], [8.836, 1.363, 23.784], [10.133, 6.61, 23.412], [10.134, 10.11, 23.413], [7.47, 1.361, 22.308], [1.003, 7.768, 18.275], [7.588, 9.222, 16.878], [0.825, 6.024, 15.398], [2.893, 5.951, 15.343], [8.885, 10.11, 21.826], [3.587, 8.364, 23.787], [1.221, 4.372, 18.473], [6.72, 3.389, 11.14], [3.586, 4.867, 23.788], [2.22, 4.864, 22.312], [3.734, 6.499, 19.725], [9.922, 0.238, 16.62], [0.777, 4.861, 23.834], [3.586, 1.364, 23.786], [8.836, 4.862, 23.784], [1.108, 6.613, 22.023], [7.108, 3.513, 13.879], [8.886, 3.111, 21.825], [6.03, 8.36, 23.832], [7.55, 1.304, 16.122], [6.358, 3.11, 22.023], [2.344, 1.249, 20.25], [4.884, 10.11, 23.413], [3.755, 2.947, 19.721], [7.48, 8.326, 20.164], [6.029, 1.36, 23.834], [5.402, 3.476, 16.388], [1.107, 3.111, 22.024], [1.108, 10.113, 22.024], [7.471, 4.861, 22.308], [8.022, 1.395, 20.065], [2.22, 1.362, 22.312], [8.775, 6.791, 19.677], [7.97, 3.744, 17.744], [7.47, 8.361, 22.309], [3.553, 10.042, 19.562], [4.824, 8.41, 20.052], [2.391, 4.81, 20.234], [3.636, 10.112, 21.828], [4.884, 6.61, 23.412], [6.356, 6.61, 22.021], [3.636, 6.614, 21.828], [7.783, 4.983, 20.19], [7.56, 6.779, 18.003], [0.778, 8.361, 23.836], [0.002, 5.982, 19.08], [4.693, 9.599, 17.847], [8.566, 3.206, 19.595], [4.881, 4.676, 19.488], [0.505, 4.429, 16.594], [0.778, 1.36, 23.836], [5.832, 6.14, 15.856], [6.029, 4.86, 23.834], [2.435, 6.28, 18.091], [0.856, 4.738, 13.734], [3.384, 0.352, 12.932], [5.2, 4.524, 14.544], [10.272, 7.341, 16.636], [5.055, 1.217, 16.641], [8.017, 7.173, 15.765], [2.828, 8.082, 13.137], [4.725, 1.303, 19.156], [10.242, 0.232, 19.792], [9.971, 8.509, 19.366], [5.583, 5.384, 12.356], [1.621, 9.945, 18.339], [1.182, 9.976, 14.05], [9.074, 3.74, 12.039], [9.471, 5.837, 12.681], [8.96, 3.295, 15.741], [2.314, 8.179, 20.065], [6.137, 4.968, 17.74], [10.435, 2.89, 19.116], [5.31, 5.58, 9.794], [9.562, 3.548, 9.741]]}, "structure_after_r2SCAN": {"cell_angstrom": [10.5, 10.5, 29.0], "elements": "O Si O Si O O O O O O Si O Si O O O O Si O Si O O O Si O O Si O O O O Si Si Si O O Si O Si O O O O O O O Si Si Si O Si O Si Si O Si O O O O Si O Si Si O O O O O O Si O O Hf O O Hf Hf Hf Hf O Hf O O Hf O Hf Hf Hf Hf O Hf O O O Hf O O Hf Hf O O O O O O O O O O O Hf Hf O O O O O Hf O Hf Hf O Hf Hf O O O Hf O O O O O O O Hf O O O O O O O O Lu O La Lu O O La O O O O O Lu La O Lu O O La", "tags": "01110011101001001010010001100110000011100011000111010000011110111111101121121222211212222111122112211222212212121121222121121112222112111112121111111111111111111111", "positions_angstrom": [[3.092, 1.121, 7.53], [6.616, 6.656, 12.177], [2.658, 5.283, 9.819], [8.669, 9.299, 10.325], [2.183, 6.984, 5.739], [3.866, 6.94, 7.78], [1.91, 2.47, 9.305], [9.659, 0.099, 10.179], [8.102, 1.384, 12.64], [9.058, 6.115, 8.448], [0.663, 10.27, 10.738], [5.565, 9.463, 7.372], [1.804, 0.98, 8.496], [0.315, 7.384, 13.704], [3.583, 2.873, 5.716], [0.832, 9.074, 6.377], [8.392, 9.798, 14.446], [8.568, 6.41, 6.938], [1.754, 10.25, 9.525], [7.041, 9.083, 7.933], [3.903, 4.361, 8.013], [6.116, 10.391, 13.161], [1.005, 6.893, 8.05], [4.42, 4.039, 6.499], [9.868, 6.897, 6.048], [7.535, 6.909, 13.496], [7.694, 10.34, 13.045], [9.535, 0.22, 5.369], [8.294, 2.97, 7.999], [2.698, 0.654, 15.905], [0.703, 8.869, 11.548], [8.001, 0.454, 5.902], [0.483, 0.132, 6.104], [3.167, 1.306, 5.925], [6.786, 10.088, 5.164], [8.024, 4.979, 6.315], [1.262, 8.49, 13.026], [2.676, 2.989, 17.932], [8.28, 10.365, 16.017], [7.524, 7.674, 7.18], [7.779, 2.079, 5.723], [0.487, 0.898, 7.551], [7.258, 9.131, 9.526], [5.613, 7.878, 11.9], [7.997, 10.326, 7.431], [5.934, 3.531, 6.706], [3.774, 6.914, 6.135], [5.346, 4.371, 11.038], [2.55, 3.66, 10.279], [1.099, 0.902, 11.763], [7.532, 3.424, 6.647], [1.301, 2.18, 13.873], [3.947, 5.738, 8.886], [5.308, 9.598, 5.775], [4.627, 8.132, 5.423], [0.841, 7.464, 6.527], [4.285, 0.281, 5.357], [4.108, 3.373, 10.75], [3.411, 3.628, 13.527], [7.746, 6.052, 11.159], [1.843, 0.795, 13.207], [4.343, 5.45, 5.671], [10.344, 6.791, 9.262], [1.863, 3.613, 13.199], [8.274, 9.311, 11.896], [9.668, 8.198, 9.658], [1.614, 3.594, 11.579], [-0.039, 5.791, 10.496], [2.096, 8.092, 16.103], [1.712, 0.873, 5.292], [7.564, 2.934, 12.604], [4.952, 6.725, 17.968], [3.575, 2.946, 21.647], [4.065, 7.349, 16.15], [4.795, 8.646, 14.874], [8.776, 8.193, 23.602], [1.294, 9.963, 16.141], [10.073, 2.942, 23.23], [2.161, 8.194, 22.129], [4.825, 2.942, 23.231], [6.296, 9.942, 21.839], [4.531, 9.16, 13.037], [9.169, 5.458, 14.914], [8.825, 6.441, 21.644], [6.213, 8.3, 18.421], [8.775, 1.195, 23.601], [10.072, 6.441, 23.229], [10.074, 9.941, 23.23], [7.41, 1.192, 22.126], [0.937, 7.591, 18.208], [7.497, 9.17, 16.842], [1.021, 6.087, 15.333], [3.116, 5.887, 15.215], [8.825, 9.941, 21.644], [3.527, 8.195, 23.605], [1.183, 4.212, 18.315], [6.656, 3.331, 11.199], [3.526, 4.699, 23.606], [2.16, 4.695, 22.13], [3.688, 6.311, 19.556], [9.832, 0.131, 16.524], [0.717, 4.692, 23.652], [3.526, 1.195, 23.604], [8.776, 4.694, 23.602], [1.048, 6.444, 21.841], [6.858, 3.386, 13.956], [8.826, 2.942, 21.643], [5.969, 8.191, 23.65], [7.459, 1.233, 16.015], [6.298, 2.942, 21.841], [2.293, 1.068, 20.057], [4.824, 9.941, 23.231], [3.71, 2.748, 19.528], [7.424, 8.159, 20.005], [5.968, 1.192, 23.652], [5.23, 3.405, 16.344], [1.047, 2.942, 21.842], [1.047, 9.944, 21.842], [7.411, 4.692, 22.126], [7.977, 1.242, 19.856], [2.16, 1.193, 22.13], [8.724, 6.625, 19.529], [7.966, 3.634, 17.56], [7.41, 8.193, 22.126], [3.475, 9.846, 19.353], [4.788, 8.318, 19.881], [2.347, 4.642, 20.048], [3.575, 9.943, 21.646], [4.824, 6.441, 23.23], [6.296, 6.442, 21.839], [3.576, 6.445, 21.646], [7.704, 4.821, 19.998], [7.546, 6.675, 17.852], [0.718, 8.192, 23.654], [-0.051, 5.81, 18.945], [4.509, 9.287, 17.563], [8.518, 3.053, 19.4], [4.828, 4.483, 19.334], [0.595, 4.437, 16.438], [0.718, 1.191, 23.654], [5.912, 6.164, 15.725], [5.968, 4.691, 23.652], [2.389, 6.15, 17.938], [0.897, 4.815, 13.696], [3.374, 0.39, 13.032], [4.958, 4.533, 14.554], [10.256, 7.339, 16.546], [4.917, 1.126, 16.402], [8.007, 7.102, 15.646], [2.789, 8.104, 12.91], [4.654, 1.083, 18.896], [10.183, 0.084, 19.615], [9.931, 8.331, 19.313], [5.505, 5.332, 12.371], [1.546, 9.691, 18.166], [1.095, 9.934, 13.93], [8.937, 3.759, 12.335], [9.452, 5.86, 12.739], [9.032, 3.265, 15.568], [2.285, 8.003, 19.92], [6.136, 4.835, 17.636], [10.377, 2.735, 18.907], [5.304, 5.51, 9.806], [8.773, 4.042, 9.895]]}, "run_times": ["melt and quench of 2 cells with the learned potential PET-MAD, 64 runs (164 atoms): 2,017 to 5,329 s each on 4 vCPUs (AMD EPYC, Intel Xeon).", "r²SCAN relaxation, 128 runs (164 atoms): 129 to 757 s each on 16 vCPUs (AMD EPYC, Intel Xeon).", "HSE06 single point, 4 runs (164 atoms): 446 to 732 s each on 16 vCPUs (AMD EPYC, Intel Xeon)."]}